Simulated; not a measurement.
{"formula": "BaGeWO6", "space_group": "P-31c", "property": "refractive index and optical absorption", "method": {"name": "r²SCAN by independent particles, moved to HSE06's gap, without excitons, local fields, phonons or spin–orbit coupling", "program": "dft", "known_error": "In our tests on 54 crystals with direct gaps over 1.2 eV, it missed the refractive index measured below the gap by 3% on average, while Abbe numbers were about a quarter too high, and absorption near the edge was often only half the measured."}, "notes": ["If p, d or f levels of W form a band edge, spin–orbit coupling mixes them, which can brighten a weak or forbidden transition, though not one that parity forbids, and can shrink the spread between polarisations.", "The onsets share the error of HSE06's gap. In our tests on 25 oxides of early transition metals to which it gave 2 to 4 eV, HSE06 missed the measured gap, mostly an edge of absorption, by 0.4 eV on average, and was usually too wide.", "The remaining notes are on the crystal's structure and ground state.", "The gap in r²SCAN is typically 20 to 30% too narrow, by our tests."], "values": {"refractive_index_at_long_wavelengths": 1.97, "electronic_permittivity": 3.86, "refractive_index_at_589_nm": 2.01, "refractive_index_at_589_nm_by_polarisation": {"across c": 2.04, "along c": 1.96}, "birefringence_at_long_wavelengths": 0.067, "birefringence_at_589_nm": 0.076, "abbe_number": 27, "onset_of_direct_absorption_at_1_per_μm_eV": 4.49, "onset_above_band_gap_eV": 0.65, "onset_of_direct_absorption_at_10_per_μm_eV": 4.94, "direct_absorption_at_589_nm_per_μm": 0, "efficiency_of_an_ideal_solar_cell_0.5_μm_thick_by_direct_absorption_percent": 0.0}, "structure": {"cell": {"a": 5.139, "c": 11.452}, "sites": [["Ba", "2b", 0, 0, 0], ["Ge", "2c", "1/3", "2/3", 0.25], ["W", "2d", "2/3", "1/3", 0.25], ["O", "12i", 0.0031, 0.3982, 0.1556]], "relaxed_in": "r²SCAN", "starting_structure": "a calculated one from the Alexandria database"}, "ground_state": {"method": "r²SCAN", "program": "dft", "energy_above_hull_meV_per_atom": 82, "magnetic_order": "none"}, "notes_on_the_results": {"notes": ["Every transition is moved up by 1.05 eV, which makes the least direct gap 3.84 eV, as in HSE06. That is also its band gap.", "The transition across r²SCAN's least direct gap, at Γ, is weak: its Kane energy 2|p|²/m is 0.01 eV, as a mean over polarisations (0.00 across c and 0.03 along c). The first transition at that point whose mean Kane energy is 1 eV or more lies 1.27 eV higher.", "Direct absorption that is under 1 per μm, but can still matter in a thick piece, begins at the least direct gap of 3.84 eV.", "Some polarisation reaches 1 per μm at 4.45 eV, and at 4.59 eV all of them do, a spread of 0.14 eV. By axis, it is first reached at 4.45 eV across c and 4.59 eV along c.", "Up to 11 eV, the mean ε₂, smoothed, has peaks of 5.5 at 6.3 eV, 1.6 at 7.7 eV and 3.8 at 9.1 eV."]}, "run_times": {"this_property": ["HSE06 single point with band energies (18 atoms, 48 k-points, bands at 2 k-points): 29 s on 16 vCPUs (AMD EPYC).", "r²SCAN single point with independent-particle optics, 2 runs (18 atoms, 75 k-points): 16 s (1 k-point for the optics, 49 empty bands) and 5.2 min (76 empty bands) on 4 vCPUs (AMD EPYC).", "Together these used 30 vCPU-minutes."]}}